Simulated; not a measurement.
{"formula": "In2CrTiF8", "space_group": "P-1", "property": "band gap", "method": {"name": "HSE06, without phonons or spin–orbit coupling", "program": "dft", "known_error": "In our tests on 44 magnetic insulators of 3d metals, HSE06 missed the measured gap, mostly an edge of absorption, by 0.7 eV on average, and was usually too wide."}, "notes": ["Whether the gap is direct is judged in the zone of the magnetic cell, which is twice as large as the crystal's primitive cell and folds its bands.", "Excitations within a partly filled d shell can absorb light far below this gap.", "HSE06 with spin–orbit coupling isn't set up here for magnets.", "Spin–orbit coupling, which is left out, may change this gap.", "The remaining notes are on the crystal's structure and ground state.", "r²SCAN+U+rVV10 can choose the wrong magnetic order, or give one to a crystal that really has none."], "caution": "The crystal's structure or ground state is in some doubt; see the notes after the results.", "structure": {"cell": {"a": 5.033, "b": 7.09, "c": 5.421, "alpha": 106.63, "beta": 89.7, "gamma": 111.28}, "sites": [["In", "2i", 0.2744, 0.4983, 0.2421], ["Cr", "1d", 0.5, 0, 0], ["Ti", "1b", 0, 0, 0.5], ["F", "2i", 0.2162, 0.7213, 0.9373], ["F", "2i", -0.0047, 0.7203, 0.4334], ["F", "2i", 0.3666, 0.0867, 0.3315], ["F", "2i", 0.2366, 0.0831, 0.8422]], "relaxed_in": "r²SCAN+U+rVV10 (U = 1 eV on Cr and 1.4 eV on Ti)", "starting_structure": "a calculated one from the Alexandria database"}, "values": {"band_gap_eV": 2.51, "gap_type": "direct", "least_direct_gap_eV": 2.51, "band_gap_with_spin_orbit_eV": null, "sizes_of_the_largest_moments_within_atomic_spheres_μB": {"Cr": 2.43, "Ti": 0.7}}, "ground_state": {"method": "r²SCAN+U+rVV10", "program": "dft", "energy_above_hull_meV_per_atom": 0, "band_gap_eV": 1.77, "magnetic_order": "antiferromagnetic"}, "notes_on_the_results": {"notes": ["The remaining notes are on the crystal's structure and ground state.", "The crystal's strongest bonds, judged by their lengths, formed layers before its relaxation, and now form a three-dimensional network."]}, "run_times": {"this_property": ["HSE06 single point with band energies (24 atoms, 3×3×3 k-mesh, bands at 8 k-points, spin-polarised): 90 s on 16 vCPUs (AMD EPYC)."]}}